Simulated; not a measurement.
{"formula": "Lu3Ru2Ge3", "space_group": "Cmcm", "property": "Mössbauer parameters", "of": {"nucleus": "99Ru"}, "method": {"name": "r²SCAN", "program": "dft", "known_error": "In our tests its isomer shifts missed 11 measured ones by 0.06 mm/s on average, of a range of 1.9."}, "notes": ["The parameters are for atoms at rest. Velocities are for the γ ray of 89.4 keV. The coupling is eQVzz, for the excited level's tabulated quadrupole moment Q of +231 mb (Stone, IAEA, INDC(NDS)-0833, 2021).", "The isomer shift is against Ru metal, from the density at the nucleus by a straight line that is fitted to the measured shifts of 11 sites. Four of those are complex ions, which we calculated in salts of our own choice. We haven't compared this nucleus's calculated couplings with measured ones.", "Spin–orbit coupling is left out, which can move the gradients at and beside Lu. In our tests it moved some heavy elements' by next to nothing, and Bi's in Bi₂Se₃ by over half."], "values": {"sites": {"Ru": {"isomer_shift_mm_per_s": -0.37, "quadrupole_coupling_mm_per_s": -0.47, "Vzz_1e21_V_per_m2": -6.06, "asymmetry": 0.54, "Vzz_axis": "at 62° to its shortest bond (to Ge)"}}}, "structure": {"cell": {"a": 4.2, "b": 10.581, "c": 13.638}, "sites": [["Lu", "4c", 0, 0.1482, 0.25], ["Lu", "8f", 0, 0.4223, 0.113], ["Ru", "8f", 0, 0.2873, 0.583], ["Ge", "4c", 0, 0.8398, 0.25], ["Ge", "8f", 0, 0.1143, 0.0408]], "relaxed_in": "r²SCAN", "starting_structure": "a calculated one from the Materials Project"}, "ground_state": {"method": "r²SCAN", "program": "dft", "energy_above_hull_meV_per_atom": 0, "magnetic_order": "none"}, "notes_on_the_results": {"notes": ["By Löwdin's projections, Ru's d orbitals hold 7.48 electrons, and dxy + dx²−y² − (dxz + dyz)/2 − dz² is −0.11, with z along the axis of Vzz. These counts move charge from anions to cations, so they compare only between sites with like neighbours, and to about 0.03 electron. A positive imbalance makes Vzz more positive, but uneven p orbitals, which aren't counted, often outweigh it."]}, "run_times": {"this_property": ["r²SCAN single point with electric field gradients, 2 runs (16 atoms): 24 s (288 k-points) and 47 s (648 k-points) on 16 vCPUs (AMD EPYC).", "r²SCAN single point (16 atoms, 288 k-points): 28 s on 16 vCPUs (AMD EPYC).", "Together these used 26 vCPU-minutes."]}}